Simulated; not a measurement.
{"fragment": "cyclo[CH(SiI2)CHCHCHCH]", "formula": "SiC5H5I2", "face": "NiSi(111)", "about": "Part of a network of reactions for the thermal atomic layer deposition of NiSi on itself. The slab was cut from the crystal at rev-vdW-DF2's lattice (a = 5.156, b = 3.364, c = 5.600 Å), and is 8.2 Å thick, with its lowest 57% of atoms held and Ni and Si outermost. In rev-vdW-DF2 it had the lowest surface energy, by only 1 to 3%, of 39 endings of 9 low-index faces that aren't polar, each in its smallest cell, at chemical potentials midway between those of the film's equilibria with its two neighbouring solids. In rev-vdW-DF2's tests of this slab with Cl, CO and an adatom, a finer k-mesh than the energies' moved an energy of adsorption by up to 0.01 eV (0.8%), a wider cell (where the site was the same) by 0.009 eV (0.7%), and more held layers by 0.03 eV (2.3%), where the percentages are of those energies' mean size.", "method": "Plane-wave PAW DFT. rev-vdW-DF2 made the structures and vibrations, from starts that learned potentials proposed, and r²SCAN+rVV10, optB88-vdW and RPBE are single points on those structures. optB88-vdW is close kin to rev-vdW-DF2, so their agreement shows little, and RPBE has no dispersion, so it binds large fragments too weakly. A star marks what is adsorbed. Each fragment is alone in its cell on a clean face, where a film that grows is crowded and rough. Energies are electronic, with no zero-point energy unless they say so. The slab is Ni42Si48, with its lowest 51 atoms held, in a cell of 1.16 nm² by 25 Å, with a dipole correction. Its k-mesh is 2×2 shifted for structures and 3×3 shifted for energies, which are extrapolated from a Gaussian smearing of 0.2 eV. Each energy had a search for lower electronic states. rev-vdW-DF2's also tested for a magnet, and the other methods have spin only where it found one. Free molecules and solids were relaxed in rev-vdW-DF2 too, in cells and meshes of their own, and each method has one cutoff for them and the slab. Atoms count as bonded within 1.22 times the sum of their covalent radii plus 0.1 Å, and hollows of different stacking aren't told apart. Wavenumbers are with the slab held still, so by the reduced mass the stretch of a bond to one of its atoms is too low, by up to about half where that atom is much the lighter.", "search": "The learned potential PET-MAD relaxed 112 starts, which were made by docking it at random sites. It then tried 96 changes to the lowest. Another learned potential relaxed 144 more starts. DFT relaxed 5 of the proposed structures.", "known_errors": ["Against 9 binding energies of H, O and small molecules on Ru, Rh and Ir, derived from measurements, the mean absolute error was 0.33 eV (29% of the mean size) in rev-vdW-DF2, 0.49 (43%) in r²SCAN+rVV10, 0.33 (29%) in optB88-vdW and 0.29 (25%) in RPBE. In rev-vdW-DF2, all of them were too strong. RPBE's error is mostly that of NH₃ and two alkanes, which it binds too weakly or not at all. In rev-vdW-DF2, 7 differences between them of over 0.2 eV (0.61 on average) were 25% off, and 100% had the right sign. So rev-vdW-DF2 missed our pass mark (0.2 eV and 25%, with differences under 50% off and 85% right in sign). Trends between faces are barely tested. No measured case had a halogen, a precursor or a large ligand, or was on Mo or a compound.", "A random 75 early fragments were searched again, about three times as hard and from another seed. In rev-vdW-DF2 that found a state over 0.1 eV lower (3% of a mean formation energy) in 6 of them, by at most 0.8 eV. The larger ones among them had had about 50 to 65 starts on PET-MAD, where later ones have 112."], "first_starts_that_became_something_else_on_PET-MAD": {"cyclo[CH(SiI)CHCHCHCH]* + I*": 13, "[I][Si]1[CH]2[CH][CH][CH][CH]21* + I*": 3, "cyclo[CH(Si)CHCHCHCH]* + 2 I*": 3, "cyclo[CCHCH(SiI)CHCH]* + H* + I*": 2, "others": 3}, "formation_energy_eV": {"reaction": "2 HI(g) + SiH4(g) + 5 CH4(g) → cyclo[CH(SiI2)CHCHCHCH]* + 10.5 H2(g)", "rev-vdW-DF2": 1.78, "r²SCAN+rVV10": 2.23, "optB88-vdW": 1.8, "RPBE": 4.58, "range": "2.80 eV, 108% of their mean size (0.45 eV without RPBE)", "signs": "agree"}, "in_rev-vdW-DF2": {"bonded": "I to 1 Si; Si to 1 Ni; C to 1 Si (×4)", "bonds_to_the_slab_Å": {"I1–Si(s)": [2.8], "Si2–Ni(s)": [2.19], "C6–Si(s)": [1.98], "C8–Si(s)": [1.99], "C10–Si(s)": [1.91], "C12–Si(s)": [2.03]}, "own_bonds_Å": {"I1–Si2": 2.66, "Si2–I3": 2.5, "Si2–C4": 1.9, "C4–C6": 1.53, "C6–C8": 1.53, "C8–C10": 1.58, "C4–C12": 1.54, "C10–C12": 1.56}, "bader_charge_e": -2.16, "bader_charges_e": {"I1": -0.38, "Si2": 1.48, "I3": -0.49, "C4": -0.63, "C6": -0.54, "C8": -0.55, "C10": -0.61, "C12": -0.53}, "work_function_eV": {"clean": 4.92, "with_it": 4.46}, "d_band_centre_of_the_bonded_atoms_when_clean_eV": -2.02, "largest_move_of_a_slab_atom_Å": 0.64, "poses_and_their_eV_above_it_on_the_structures_mesh": [["I to 1 Si; Si to 1 Ni; C to 1 Si (×4)", 0.0], ["Si to 1 Ni; I to 1 Si; C to 1 Si (×2)", 0.01], ["I to 1 Si; Si to 1 Ni; C to 1 Si (×2)", 0.05], ["Si to 1 Ni; C to 1 Si (×2)", 0.28], ["I to 1 Ni; Si to 1 Si; C to 1 Si (×3); C to 1 Ni", 0.46]], "structure_Å": "I1 0.00 0.00 2.57; Si2 1.13 -2.31 1.91; I3 0.11 -3.99 3.46; C4 2.97 -2.12 2.37; H5 3.10 -2.10 3.47; C6 3.61 -0.91 1.69; H7 3.33 0.05 2.14; C8 5.12 -1.18 1.74; H9 5.57 -0.83 2.68; C10 5.21 -2.76 1.65; H11 5.82 -3.14 2.48; C12 3.75 -3.29 1.74; H13 3.69 -4.22 2.33; Si(s) 0.71 -0.15 -0.13; Ni(s) 1.13 -2.38 -0.28; Si(s) 3.15 -0.85 -0.24; Si(s) 6.06 -0.38 0.18; Si(s) 5.98 -3.28 -0.02; Si(s) 2.95 -3.73 -0.08"}, "run_times": ["a search for a fragment's poses with the learned potential PET-MAD (103 atoms): 836 s on 16 vCPUs (AMD EPYC).", "relaxations with a learned potential, and not DFT (103 atoms): 26 s on one shared H100.", "rev-vdW-DF2 relaxation of a slab, 6 runs (90 to 103 atoms): 40 to 176 s each on 16 vCPUs (AMD EPYC).", "rev-vdW-DF2 single point on a slab, with a search for lower electronic states, 4 runs (90 to 103 atoms): 27 to 310 s each on 16 vCPUs (AMD EPYC).", "r²SCAN+rVV10 single point on a slab, with a search for lower electronic states, 2 runs (90 to 103 atoms): 126 to 134 s each on 16 vCPUs (AMD EPYC).", "optB88-vdW single point on a slab, with a search for lower electronic states, 2 runs (90 to 103 atoms): 44 to 76 s each on 16 vCPUs (AMD EPYC).", "RPBE single point on a slab, with a search for lower electronic states, 2 runs (90 to 103 atoms): 29 to 109 s each on 16 vCPUs (AMD EPYC, Intel Xeon).", "rev-vdW-DF2 force constants of an adsorbate by finite differences in the DFT code, 3 runs (103 atoms): 343 to 384 s each on 16 vCPUs (AMD EPYC)."]}